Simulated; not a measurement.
{"step": "IrH(PF3)* → IrH* + PF3*", "face": "Ir(111)", "about": "Part of a network of reactions for the thermal atomic layer deposition of Ir on itself. The slab was cut from the crystal at rev-vdW-DF2's lattice (a = 3.859 Å), and is 11.1 Å thick, with its lowest 67% of atoms held. In rev-vdW-DF2's tests of this slab with Cl, CO and an adatom, a finer k-mesh than the energies' moved an energy of adsorption by up to 0.02 eV (1.0%), a wider cell (where the site was the same) by 0.05 eV (2.3%), and more held layers by 0.06 eV (2.9%), where the percentages are of those energies' mean size.", "method": "Plane-wave PAW DFT in our DFT code. rev-vdW-DF2 made the structures and vibrations, from starts that learned potentials proposed, and r²SCAN+rVV10, optB88-vdW and RPBE are single points on those structures. optB88-vdW is close kin to rev-vdW-DF2, so their agreement shows little, and RPBE has no dispersion, so it binds large fragments too weakly. A star marks what is adsorbed. Each fragment is alone in its cell on a clean face, where a film that grows is crowded and rough. Energies are electronic, with no zero-point energy unless they say so. The slab is Ir96, with its lowest 64 atoms held, in a cell of 1.03 nm² by 27.5 Å, with a dipole correction. Its k-mesh is 2×2 shifted for structures and 3×3 shifted for energies, which are extrapolated from a Gaussian smearing of 0.2 eV. Each energy had a search for lower electronic states. rev-vdW-DF2's also tested for a magnet, and the other methods have spin only where it found one. Wavenumbers are with the slab held still, so by the reduced mass the stretch of a bond to one of its atoms is too low, by up to about half where that atom is much the lighter. Reactants and products are each at their lowest found, and apart, from runs that aren't among those timed here. Atoms count as bonded within 1.22 times the sum of their covalent radii plus 0.1 Å, and hollows of different stacking aren't told apart.", "search": "The learned potential PET-MAD began 18 scans and 40 guesses with the bonds half made, and refined the lowest, which it also tried at 24 other places. Another learned potential climbed from 32 copies of the lowest tops. DFT tried 2 of the lowest paths, and a lower one may exist. Moves between sites and conformers are taken to be faster than the step. One calculator jumped between all these structures, which is the likely cause of any warning on its trajectory's energy.", "known_errors": ["Against 15 barriers of small molecules on Ru, Rh, Ir and NiAl, derived from measurements (three are those of functionals that match molecular beams, one of them RPBE), the mean absolute error was 0.41 eV (46% of the mean size) in rev-vdW-DF2, 0.50 (55%) in r²SCAN+rVV10, 0.35 (39%) in optB88-vdW and 0.16 (18%) in RPBE. On average rev-vdW-DF2 put the 7 from the gas 0.56 eV (77%) too low, the 5 splittings on the surface 0.29 eV (31%) too low and the 3 recombinations 0.28 eV (22%) too high. In rev-vdW-DF2, 29 differences between them of over 0.2 eV (0.87 on average) were 58% off, and 86% had the right sign. So rev-vdW-DF2 missed our pass mark (0.2 eV and 25%, with differences under 50% off and 85% right in sign). RPBE met it. Trends between faces are barely tested. No measured case had a halogen, a precursor or a large ligand, or was on Mo or a silicide.", "In all 26 whole reactions that were checked against tabulated enthalpies (of metal halides, carbonyls and RuO₄), all four methods put the way from the gaseous precursor to the film too far uphill, by a mean 1.6 to 1.9 eV a molecule (47% to 57% of the mean size). Their spread doesn't show this error, and how it's shared among the steps is unknown.", "A random 162 steps were searched again on PET-MAD alone, about three times as hard and from another seed. In rev-vdW-DF2 its top was over 0.1 eV lower (about 14% of a typical barrier) in 24, and that much higher in 11. Only 10 of the lower ones were converged saddles that lead to the products, and those were at most 0.5 eV lower.", "As a test of the program alone, VASP made r²SCAN+rVV10 single points on the same structures for 1099 steps of smaller fragments without spin. Its barriers differed from our DFT code's by a mean 0.004 eV (0.6% of their mean size), and by at most 0.03."], "outcome": "The top is a saddle that was converged on DFT's forces, with a negative curvature along its mode. DFT relaxations from its two sides gave the structures before and after it. Those could stop at 0.05 eV/Å, so either may be a shelf and no true minimum. The Ir–P distance is already 3.24 Å in the minimum before this saddle, which is past what counts as a bond. ", "top_above_the_reactants_eV": {"r²SCAN+rVV10": 0.68, "optB88-vdW": 0.72, "RPBE": 1.02}, "reaction_energy_eV": {"rev-vdW-DF2": 0.03, "r²SCAN+rVV10": -0.07, "optB88-vdW": 0.04, "RPBE": 0.28, "range": "0.35 eV, 333% of their mean size (0.11 eV without RPBE)", "signs": "differ"}, "rates": {"about": "By transition-state theory, at kT/h over the highest in free energy of the top and the two sides, with no tunnelling, diffusion or count of equivalent paths. Where two fragments meet, a constant is per site, and is to be multiplied by both coverages. The adsorbate's atoms vibrate harmonically on a rigid slab, with imaginary modes and those under 50 cm⁻¹ raised to that, which understates the entropy of what is loosely bound.", "°C": [200, 300, 400], "forward": {"rev-vdW-DF2_zero_point_change_to_the_top_eV": -0.04, "rev-vdW-DF2_prefactor_over_the_top_at_300_°C_per_s": "1.8e+12", "log10_rate_constant_per_s": {"rev-vdW-DF2": [5.1, 6.4, 7.3], "r²SCAN+rVV10": [5.4, 6.6, 7.5], "optB88-vdW": [4.9, 6.3, 7.2], "RPBE": [1.8, 3.6, 4.9], "range": [3.6, 3.0, 2.6], "range_without_RPBE": [0.5, 0.3, 0.3]}}, "backward": {"rev-vdW-DF2_zero_point_change_to_the_top_eV": -0.02, "rev-vdW-DF2_prefactor_over_the_top_at_300_°C_per_s": "2.2e+12", "log10_rate_constant_per_s": {"rev-vdW-DF2": [5.3, 6.5, 7.4], "r²SCAN+rVV10": [4.5, 5.9, 6.9], "optB88-vdW": [5.3, 6.5, 7.4], "RPBE": [4.6, 5.9, 6.9], "range": [0.8, 0.6, 0.5], "range_without_RPBE": [0.8, 0.6, 0.5]}}}, "in_rev-vdW-DF2": {"apart": {"IrH(PF3)*": "Ir to 3 Ir", "IrH*": "Ir to 3 Ir", "PF3*": "P to 1 Ir"}, "along_the_path": {"before": {"eV_against_the_top_on_the_structures_mesh": -0.42, "parting_Ir1–P3_Å": 3.24, "bonded": "Ir to 3 Ir; P to 1 Ir"}, "top": {"eV_against_the_top_on_the_structures_mesh": 0.0, "parting_Ir1–P3_Å": 4.18, "bonded": "Ir to 3 Ir; P to 2 Ir"}, "after": {"eV_against_the_top_on_the_structures_mesh": -0.51, "parting_Ir1–P3_Å": 5.42, "bonded": "Ir to 3 Ir; P to 1 Ir"}}, "at_the_top": {"bonds_to_the_slab_Å": {"Ir1–Ir(s)": [2.46, 2.46, 2.7], "P3–Ir(s)": [2.36, 2.41]}, "own_bonds_Å": {"F2–P3": 1.61, "P3–F4": 1.61, "P3–F5": 1.59, "Ir1–H6": 1.59}, "bader_charge_e": -0.05, "bader_charges_e": {"Ir1": 0.07, "F2": -0.79, "P3": 2.33, "F4": -0.79, "F5": -0.8, "H6": -0.07}, "work_function_eV": {"clean": 5.75, "with_it": 5.69}, "d_band_centre_of_the_bonded_atoms_when_clean_eV": -2.13, "largest_move_of_a_slab_atom_Å": 0.15, "wavenumbers_cm-1": "28i 45 54 67 89 156 157 190 204 314 341 367 470 487 713 746 776 2127", "structure_Å": "Ir1 0.00 0.00 1.98; F2 5.06 -2.20 2.96; P3 3.86 -1.60 2.07; F4 2.78 -2.42 2.94; F5 3.75 -0.22 2.86; H6 -1.26 0.73 2.61; Ir(s) 1.11 1.04 0.04; Ir(s) -1.66 0.95 0.08; Ir(s) -0.34 -1.49 0.04; Ir(s) 2.42 -1.41 0.14; Ir(s) 5.16 -1.41 0.10"}}, "run_times": ["a search for a fragment's poses with the learned potential PET-MAD (102 atoms): 1,141 s on 16 vCPUs (AMD EPYC).", "a search for a step's saddles with the learned potential PET-MAD (102 atoms): 2,073 s on 16 vCPUs (AMD EPYC).", "rev-vdW-DF2 search for a saddle and its ends in our DFT code, with the learned potential PET-MAD choosing the steps, 3 runs (102 atoms): 721 to 3,048 s each on 16 vCPUs (AMD EPYC).", "rev-vdW-DF2 relaxation of a slab in our DFT code (96 atoms): 58 s on 16 vCPUs (AMD EPYC).", "rev-vdW-DF2 single point on a slab in our DFT code, with a search for lower electronic states, 3 runs (96 to 102 atoms): 30 to 922 s each on 16 vCPUs (AMD EPYC).", "r²SCAN+rVV10 single point on a slab in our DFT code, with a search for lower electronic states, 2 runs (96 to 102 atoms): 206 to 358 s each on 16 vCPUs (AMD EPYC).", "optB88-vdW single point on a slab in our DFT code, with a search for lower electronic states, 2 runs (96 to 102 atoms): 52 to 135 s each on 16 vCPUs (AMD EPYC).", "RPBE single point on a slab in our DFT code, with a search for lower electronic states, 2 runs (96 to 102 atoms): 39 to 64 s each on 16 vCPUs (AMD EPYC).", "searches for saddles and their ends with a learned potential, and not DFT (102 atoms): 19 s on one shared H100.", "rev-vdW-DF2 force constants of an adsorbate by finite differences in our DFT code (102 atoms): 1,263 s on 16 vCPUs (AMD EPYC)."]}